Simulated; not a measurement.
{"formula": "MnSbTe", "space_group": "P2_1/c", "property": "relaxed structure and formation energy", "method": {"name": "r²SCAN+rVV10", "program": "dft"}, "notes": ["The values with spin–orbit coupling rest on a further run, with no atom moved and the spins started along c. All the others leave it out.", "The hull is built from a list of measured and predicted phases of these elements, in the same method. Most of those were relaxed by a learned potential and then loosely by DFT, which in a few left the potential's cell as it was.", "In our tests the cohesive energies of 22 transition metals missed by 0.4 eV per atom on average, and a compound carries its elements' errors in proportion.", "The states at the Fermi level are averaged over about 0.1 eV.", "Our list of phases has no other structure of this formula, so none was compared.", "r²SCAN+rVV10 can give a metal moments that are too large, or that the real one lacks, and can choose the wrong order.", "r²SCAN's large moments on Mn made several metals' volumes over 5% too large in our tests."], "values": {"formation_energy_eV_per_atom": -0.256, "energy_above_hull_meV_per_atom": 122, "cohesive_energy_eV_per_atom": 3.18, "band_gap_eV": 0.0, "states_at_fermi_level_per_eV_per_atom": 0.25, "unenhanced_sommerfeld_coefficient_mJ_per_K2_per_mol_of_atoms": 0.6, "density_g_per_cm3": 6.34, "volume_Å3_per_atom": 26.55, "magnetic_order": "ferromagnetic", "kind_of_order_is_decided_in_this_method": true, "net_moment_μB_per_formula_unit": 4.0, "formation_energy_with_spin_orbit_eV_per_atom": -0.253, "band_gap_with_spin_orbit_eV": 0.0, "states_at_fermi_level_with_spin_orbit_per_eV_per_atom": 0.26, "dimensions_of_bonding": 3, "is_polar": false, "nearest_neighbours_Å": {"Mn–Sb": 2.79, "Mn–Te": 2.81}, "neighbours": {"Mn": "3 Sb (1 at 2.79 and 2 at 2.80 Å) and 3 Te at 2.81 Å", "Sb": "3 Mn (1 at 2.79 and 2 at 2.80 Å) and 1 Te at 2.84 Å [1 more Te at 3.76 Å]", "Te": "3 Mn at 2.81 Å and 1 Sb at 2.84 Å [TeMn₃Sb tetrahedron, angles 93 to 121°]"}, "shortest_distances_of_other_pairs_Å": {"Sb–Sb": 3.66}, "lowest_mixture_of_other_formulas": [{"formula": "MnTe", "space_group": "P4/nmm", "share_of_atoms": 0.667, "formation_energy_eV_per_atom": -0.568, "structure_is_from": "our own calculations"}, {"formula": "Sb", "share_of_atoms": 0.333}], "energy_above_that_mixture_meV_per_atom": 122}, "structure": {"cell": {"a": 6.966, "b": 6.876, "c": 6.943, "beta": 106.64}, "sites": [["Mn", "4e", 0.2452, 0.0004, 0.2461], ["Sb", "4e", 0.359, 0.6323, 0.1435], ["Te", "4e", 0.1557, 0.12, 0.8427]], "relaxed_in": "r²SCAN+rVV10", "before_relaxation": {"source": "a guess, made by putting other elements into another crystal's structure, and relaxing or resizing it with learned potentials", "space_group": "P2_1/c", "cell": {"a": 7.073, "b": 6.906, "c": 7.047, "beta": 112.96}, "sites": [["Mn", "4e", 0.2471, 0.0052, 0.2426], ["Sb", "4e", 0.3507, 0.6352, 0.1448], ["Te", "4e", 0.1559, 0.12, 0.8348]]}}, "notes_on_the_results": {"notes": ["DFT reaches this structure both by itself and after a learned potential has taken the relaxation's first steps. No distortion of lower symmetry was looked for, except any that an order of spins or orbitals brings, so the crystal may be unstable against one.", "Through its 3 Te, Mn shares an edge with 1 Mn, and corners with 4 Mn (Mn–Te–Mn 120 to 121°). That count leaves out Sb.", "The formation energy is relative to antiferromagnetic δ-Mn (lower in r²SCAN+rVV10 than its usual form), rhombohedral Sb and trigonal Te.", "The MnTe in the mixture lies 12 meV per atom below its usual form, which is in space group P6_3/mmc (COD 1537607).", "Its electrons could fill whole bands, but these overlap the next by at least 1.44 eV."], "on_the_method": {"known_error": "On compounds with a large volume per atom in our tests, it missed measured formation enthalpies by 0.06 eV per atom and volumes by 1.7% on average. Its competing phases and elements may have used any of our builds. Put on one zero, their energies agreed within 0.13 meV per atom in nine of ten, but about one magnetic run in fifty ended in another state."}}, "run_times": {"relaxation_and_ground_state": ["The learned potential PET-OMat, first guess at the structure, which DFT may not use (12 atoms): 9 s on 4 vCPUs (AMD EPYC).", "r²SCAN+rVV10 single point, 2 runs (12 atoms, 36 k-points, spin-polarised): 19 to 22 s each on 4 vCPUs (AMD EPYC).", "r²SCAN+rVV10 single point, 20 runs (spin-polarised): from 15 s (12 atoms, 144 k-points, light settings) to 66 s (12 atoms, 300 k-points) on 16 vCPUs, summing to 9.7 min.", "r²SCAN+rVV10 relaxation, 7 runs (spin-polarised): from 17 s (12 atoms, 48 k-points, 4 steps) to 67 s (24 atoms, 72 k-points, 6 steps) on 16 vCPUs (AMD EPYC), summing to 4.6 min.", "r²SCAN+rVV10 single point with band energies, 3 runs (12 atoms, 300 k-points, spin-polarised): from 32 s (bands at 8 k-points) to 69 s (bands at 222 k-points) on 16 vCPUs (AMD EPYC), summing to 2.3 min.", "r²SCAN+rVV10 single point with density of states (12 atoms, 72 k-points, 576-point k-mesh for the density of states, spin-polarised): 26 s on 16 vCPUs (AMD EPYC).", "r²SCAN+rVV10+SOC single point with density of states (12 atoms, 72 k-points, 576-point k-mesh for the density of states): 3.2 min on 16 vCPUs (Intel Xeon).", "Together these used 5.5 vCPU-hours."]}}